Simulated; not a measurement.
{"formula": "BaSiO3", "space_group": "C2/c", "property": "electric field gradients and quadrupole couplings", "method": {"name": "r²SCAN", "program": "dft", "known_error": "In our tests on 74 crystals, 83 quadrupole couplings of various elements lay typically 10% from the measured ones, and within 25% four times in five, though small ones can be far off."}, "notes": ["The gradients are for atoms at rest. Vzz is the tensor's principal value of largest size. A coupling is the size of eQVzz/h, for the isotope's tabulated quadrupole moment Q (Stone, IAEA, INDC(NDS)-0833, 2021). A site's number counts its element's sites in the structure's order.", "The remaining notes are on the crystal's structure and ground state.", "The gap in r²SCAN is typically 20 to 30% too narrow, by our tests."], "structure": {"cell": {"a": 7.499, "b": 13.004, "c": 21.064, "beta": 90.51}, "sites": [["Ba", "4a", 0, 0, 0], ["Ba", "4e", 0, 0.0074, 0.25], ["Ba", "4e", 0, 0.3308, 0.25], ["Ba", "4e", 0, 0.6567, 0.25], ["Ba", "8f", 0.0136, 0.3371, 0.5004], ["Si", "8f", 0.0734, 0.1682, 0.6267], ["Si", "8f", 0.2139, 0.2122, 0.1233], ["Si", "8f", 0.2143, 0.4511, 0.125], ["O", "8f", 0.0646, 0.0666, 0.874], ["O", "8f", 0.0646, 0.2697, 0.8749], ["O", "8f", 0.1304, 0.3319, 0.124], ["O", "8f", 0.1618, 0.1607, 0.1896], ["O", "8f", 0.1631, 0.1619, 0.0565], ["O", "8f", 0.1621, 0.4981, 0.6912], ["O", "8f", 0.1639, 0.4967, 0.5586], ["O", "8f", 0.1761, 0.1673, 0.5605], ["O", "8f", 0.175, 0.1689, 0.6936]], "relaxed_in": "r²SCAN", "starting_structure": "a calculated one from the Alexandria database"}, "values": {"sites": {"Ba1": {"Vzz_1e21_V_per_m2": -4.67, "asymmetry": 0.43, "isotope": "137Ba", "quadrupole_coupling_size_MHz": 26.7, "highest_NQR_line_MHz": 13.7}, "Ba2": {"Vzz_1e21_V_per_m2": -0.86, "asymmetry": 0.76, "isotope": "137Ba", "quadrupole_coupling_size_MHz": 4.91, "highest_NQR_line_MHz": 2.68}, "Ba3": {"Vzz_1e21_V_per_m2": -4.67, "asymmetry": 0.41, "isotope": "137Ba", "quadrupole_coupling_size_MHz": 26.6, "highest_NQR_line_MHz": 13.7}, "Ba4": {"Vzz_1e21_V_per_m2": -2.19, "asymmetry": 0.36, "isotope": "137Ba", "quadrupole_coupling_size_MHz": 12.5, "highest_NQR_line_MHz": 6.38}, "Ba5": {"Vzz_1e21_V_per_m2": -1.5, "asymmetry": 0.5, "isotope": "137Ba", "quadrupole_coupling_size_MHz": 8.55, "highest_NQR_line_MHz": 4.46}, "Si1": {"Vzz_1e21_V_per_m2": -5.53, "asymmetry": 0.63}, "Si2": {"Vzz_1e21_V_per_m2": -5.52, "asymmetry": 0.63}, "Si3": {"Vzz_1e21_V_per_m2": -5.29, "asymmetry": 0.65}, "O1": {"Vzz_1e21_V_per_m2": 7.44, "asymmetry": 0.28, "Vzz_axis": "at 22° to its shortest bond (to Si)", "isotope": "17O", "quadrupole_coupling_size_MHz": 4.61, "highest_NQR_line_MHz": 1.36}, "O2": {"Vzz_1e21_V_per_m2": 7.49, "asymmetry": 0.29, "Vzz_axis": "at 22° to its shortest bond (to Si)", "isotope": "17O", "quadrupole_coupling_size_MHz": 4.64, "highest_NQR_line_MHz": 1.37}, "O3": {"Vzz_1e21_V_per_m2": 7.44, "asymmetry": 0.28, "Vzz_axis": "along b", "isotope": "17O", "quadrupole_coupling_size_MHz": 4.61, "highest_NQR_line_MHz": 1.36}, "O4": {"Vzz_1e21_V_per_m2": 3.98, "asymmetry": 0.15, "Vzz_axis": "towards a neighbouring Si", "isotope": "17O", "quadrupole_coupling_size_MHz": 2.46, "highest_NQR_line_MHz": 0.736}, "O5": {"Vzz_1e21_V_per_m2": 3.93, "asymmetry": 0.13, "Vzz_axis": "towards a neighbouring Si", "isotope": "17O", "quadrupole_coupling_size_MHz": 2.44, "highest_NQR_line_MHz": 0.728}, "O6": {"Vzz_1e21_V_per_m2": 3.88, "asymmetry": 0.15, "Vzz_axis": "towards a neighbouring Si", "isotope": "17O", "quadrupole_coupling_size_MHz": 2.4, "highest_NQR_line_MHz": 0.718}, "O7": {"Vzz_1e21_V_per_m2": 3.88, "asymmetry": 0.15, "Vzz_axis": "towards a neighbouring Si", "isotope": "17O", "quadrupole_coupling_size_MHz": 2.4, "highest_NQR_line_MHz": 0.717}, "O8": {"Vzz_1e21_V_per_m2": 3.98, "asymmetry": 0.15, "Vzz_axis": "towards a neighbouring Si", "isotope": "17O", "quadrupole_coupling_size_MHz": 2.46, "highest_NQR_line_MHz": 0.736}, "O9": {"Vzz_1e21_V_per_m2": 3.93, "asymmetry": 0.14, "Vzz_axis": "towards a neighbouring Si", "isotope": "17O", "quadrupole_coupling_size_MHz": 2.43, "highest_NQR_line_MHz": 0.727}}}, "ground_state": {"method": "r²SCAN", "program": "dft", "energy_above_hull_meV_per_atom": 0, "magnetic_order": "none"}, "notes_on_the_results": {"notes": ["By Löwdin's projections, O1's p orbital along the axis of Vzz holds 1.60 electrons, and the two across it 1.78 each on average; O2's p orbital along the axis of Vzz holds 1.60 electrons, and the two across it 1.78 each on average; O3's p orbital along the axis of Vzz holds 1.60 electrons, and the two across it 1.78 each on average. These counts move charge from anions to cations, so they compare only between sites with like neighbours, and to about 0.03 electron. In our tests an imbalance of under 0.2 electron followed the gradient poorly."]}, "run_times": {"this_property": ["r²SCAN single point with electric field gradients (60 atoms, 48 k-points): 34 s on 16 vCPUs (AMD EPYC).", "r²SCAN single point (60 atoms, 48 k-points): 58 s on 16 vCPUs (AMD EPYC).", "Together these used 25 vCPU-minutes."]}}